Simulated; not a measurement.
{"formula": "CsAuBr3", "space_group": "I4/mmm", "property": "band gap under pressure", "method": {"name": "r²SCAN+rVV10, from cells of slightly less and more volume with the shape and atoms relaxed, at 0 K", "program": "dft", "known_error": "In our tests of r²SCAN on nine mostly stiff crystals without moments, the gap's dE/d ln V was on average 1.0 eV from the measured one and its dE/dP 7 meV per GPa, though a soft crystal's error per GPa can be many times that."}, "notes": ["The slopes leave out spin–orbit coupling, which can change them."], "caution": "The crystal's structure or ground state is in some doubt; see the notes after the results.", "values": {"gap_slope_with_pressure_meV_per_GPa": -252, "gap_slope_with_log_volume_eV": 4.97, "least_direct_gap_slope_with_log_volume_eV": 4.55, "hydrostatic_bulk_modulus_GPa": 19.7}, "structure": {"cell": {"a": 7.677, "c": 11.26}, "sites": [["Cs", "4d", 0, 0.5, 0.25], ["Au", "2a", 0, 0, 0], ["Au", "2b", 0, 0, 0.5], ["Br", "4e", 0, 0, 0.2174], ["Br", "8h", 0.2704, 0.2704, 0]], "relaxed_in": "r²SCAN+rVV10", "starting_structure": "a calculated one from the Materials Project"}, "ground_state": {"method": "r²SCAN+rVV10", "program": "dft", "energy_above_hull_meV_per_atom": 0, "band_gap_eV": 0.42, "band_gap_with_spin_orbit_eV": 0.4, "magnetic_order": "none"}, "notes_on_the_results": {"notes": ["With 2% less and more volume (steps of 0.02 in ln V), and the shape and atoms relaxed, the pressure changes by +0.42 and −0.37 GPa, which is a bulk modulus of 19.7 GPa. Each 1% of volume changes a by 0.31% and c by 0.39%.", "The r²SCAN+rVV10 gap changes by −103 meV when squeezed and by +96 meV when stretched, so dE/d ln V is 4.97 eV and dE/dP is −252.1 meV per GPa.", "The least direct gap changes by −94 meV when squeezed and by +88 meV when stretched, so its dE/d ln V is 4.55 eV and its dE/dP is −230.7 meV per GPa.", "The remaining notes are on the crystal's structure and ground state.", "In r²SCAN+rVV10, a gap as narrow as this crystal's is often half the real one, or less."]}, "run_times": {"this_property": ["r²SCAN+rVV10 relaxation in a fixed cell, 5 runs (10 atoms, 5×5×5 k-mesh): from 7 s (2 steps) to 11 s (3 steps) on 16 vCPUs (AMD EPYC), summing to 44 s.", "r²SCAN+rVV10 single point with band energies, 3 runs (10 atoms, 75 k-points, bands at 34 k-points): 13 to 14 s each on 4 vCPUs (AMD EPYC), summing to 41 s.", "Together these used 14 vCPU-minutes."]}}